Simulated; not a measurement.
{"formula": "BeSiSb2", "space_group": "I-42d", "property": "Seebeck coefficient against doping and temperature", "of": {"carriers": "holes"}, "method": {"name": "Boltzmann equation at a constant relaxation time, on HSE06's bands with spin–orbit coupling, as our own script fitted them to its levels and r²SCAN's", "program": "The DFT code and BoltzTraP2 26.3.1", "known_error": "In our tests on 16 doped crystals with gaps under 1 eV in r²SCAN, it missed 66 measured coefficients by 20 μV/K in the median, and nine in ten by under 70."}, "notes": ["BoltzTraP2 interpolated the bands from 220 k-points that symmetry leaves distinct, and misses further points near the edges by about 1 meV.", "Each mass is that of one parabolic band with as many holes and the same conductivity or Seebeck coefficient. Those are of the holes alone, and count the undoped crystal's own among them.", "The values without an axis are for grains of all orientations side by side.", "While one sign of carrier conducts, the coefficient depends on how the relaxation time changes with energy, and not on its length. The second set of values has scattering in proportion to the density of states, which in doped crystals missed measurements by more, nearly always falling short, and sometimes had the wrong sign.", "Doping only moves the Fermi level in the static crystal's bands, which is crude at 10²¹ per cm³. Phonon drag and polarons are left out, and whether the crystal can be so doped or so heated isn't calculated.", "The remaining notes are on the crystal's structure and ground state.", "Without spin–orbit coupling, a narrow gap in r²SCAN+rVV10 of a compound of Sb, Te, Hg or Tl can be too wide as well as too narrow.", "With spin–orbit coupling a gap in r²SCAN+rVV10 is usually too narrow, so it needn't be nearer the real one than the gap without."], "caution": "Some of these results are doubtful; see the notes after them.", "structure": {"cell": {"a": 5.795, "c": 11.588}, "sites": [["Be", "4a", 0, 0, 0], ["Si", "4b", 0, 0, 0.5], ["Sb", "8d", 0.2283, 0.25, 0.125]], "relaxed_in": "r²SCAN+rVV10", "starting_structure": "a calculated one from the Alexandria database"}, "values": {"net_doping_per_cm3": [1e+18, 1e+19, 1e+20, 1e+21], "seebeck_coefficient_microvolt_per_K": {"300 K": [394, 206, 71, null], "600 K": [493, 300, 134, null], "900 K": [396, 361, 186, null]}, "seebeck_coefficient_with_scattering_by_density_of_states_microvolt_per_K": {"300 K": [325, 150, 33, null], "600 K": [424, 233, 74, null], "900 K": [375, 286, 114, null]}, "seebeck_coefficient_by_axis_microvolt_per_K": {"a": {"300 K": [394, 206, 70, null], "600 K": [493, 300, 134, null], "900 K": [383, 361, 186, null]}, "c": {"300 K": [394, 205, 71, null], "600 K": [493, 300, 134, null], "900 K": [425, 361, 185, null]}}, "conductivity_over_relaxation_time_1e18_per_ohm_m_s": {"300 K": [0.1, 0.99, 8.9, null], "600 K": [0.093, 0.92, 8.5, null], "900 K": [0.12, 0.86, 8.1, null]}, "conductivity_over_relaxation_time_by_axis_1e18_per_ohm_m_s": {"a": {"300 K": [0.1, 1.0, 8.9, null], "600 K": [0.094, 0.93, 8.5, null], "900 K": [0.12, 0.86, 8.1, null]}, "c": {"300 K": [0.099, 0.98, 8.7, null], "600 K": [0.092, 0.91, 8.4, null], "900 K": [0.11, 0.85, 7.9, null]}}, "undoped_seebeck_coefficient_microvolt_per_K": {"600 K": 113, "900 K": 78}, "undoped_seebeck_coefficient_with_scattering_by_density_of_states_microvolt_per_K": {"600 K": 222, "900 K": 167}, "undoped_seebeck_coefficient_by_axis_microvolt_per_K": {"a": {"600 K": 67, "900 K": 47}, "c": {"600 K": 224, "900 K": 150}}, "undoped_conductivity_over_relaxation_time_1e18_per_ohm_m_s": {"600 K": 0.0037, "900 K": 0.076}, "undoped_conductivity_over_relaxation_time_by_axis_1e18_per_ohm_m_s": {"a": {"600 K": 0.004, "900 K": 0.08}, "c": {"600 K": 0.0033, "900 K": 0.068}}, "undoped_carriers_of_each_sign_per_cm3": {"600 K": 2.3e+16, "900 K": 5.1e+17}, "fermi_level_below_the_valence_band_top_eV": {"300 K": [-0.05, 0.02, 0.16, null], "600 K": [-0.16, -0.03, 0.14, null], "900 K": [-0.28, -0.11, 0.1, null]}, "conductivity_mass_in_electron_masses": {"300 K": [0.28, 0.28, 0.32, null], "600 K": [0.3, 0.31, 0.33, null], "900 K": [0.33, 0.33, 0.35, null]}, "seebeck_mass_in_electron_masses": {"300 K": [0.46, 0.47, 0.52, null], "600 K": [0.5, 0.51, 0.56, null], "900 K": [0.56, 0.56, 0.61, null]}, "highest_power_factor_over_relaxation_time_1e10_W_per_m_K2_s": {"300 K": 4.8, "600 K": 17, "900 K": 37}, "doping_at_that_power_factor_per_cm3": {"300 K": 3e+19, "600 K": 9e+20, "900 K": 1e+21}, "seebeck_coefficient_at_that_power_factor_microvolt_per_K": {"300 K": 126, "600 K": 53, "900 K": 77}, "with_a_coefficient_of_at_least_100_microvolt_per_K": {"highest_power_factor_over_relaxation_time_1e10_W_per_m_K2_s": {"600 K": 16, "900 K": 36}, "doping_at_that_power_factor_per_cm3": {"600 K": 2e+20, "900 K": 5e+20}, "seebeck_coefficient_at_that_power_factor_microvolt_per_K": {"600 K": 102, "900 K": 101}}, "gap_of_these_bands_eV": 0.73}, "ground_state": {"method": "r²SCAN+rVV10", "program": "dft", "energy_above_hull_meV_per_atom": 39, "magnetic_order": "none"}, "notes_on_the_results": {"notes": ["The bands are r²SCAN's, corrected by a fit to HSE06's own levels at 46 k-points. Near the edges the fit misses a point that is left out of it by about 2 meV, on average.", "The bands have a gap of 0.73 eV, against a gap of 0.43 eV in r²SCAN with spin–orbit coupling.", "Within 0.3 eV of their top, the valence bands have maxima at Γ (one valley, shared by 2 bands).", "The undoped crystal's own electrons and holes change the coefficient by 10 μV/K or more up to 10¹⁸ per cm³ at 900 K, and the second set's often at heavier doping and lower temperature too. Those values hang on the gap, and on giving electrons and holes the same relaxation time.", "The undoped values hang on the gap, and the coefficient above all on the assumption that electrons and holes have the same relaxation time. At 600 K they hold only for a perfect crystal, since a real one's defects can outnumber so few carriers. At 300 K the gap is too wide for the sums to give them.", "A null Seebeck coefficient at one doping is where the Fermi level would lie over 0.5 eV beyond the gap, which wasn't calculated.", "The highest power factor is sought among the dopings of 10¹⁷ to 10²¹ per cm³ that give the coefficient the carriers' own sign, and leave the Fermi level within 0.5 eV of the gap. At 600 and 900 K it is still rising at one of those limits. At 600 and 900 K its coefficient is under 100 μV/K in size, so the carriers' own conduction of heat would leave a poor thermoelectric."]}, "run_times": {"this_property": ["r²SCAN single point, 2 runs (8 atoms): 6 s (75 k-points) and 8 s (200 k-points) on 4 vCPUs (AMD EPYC).", "r²SCAN single point with band energies, 3 runs (8 atoms, 147 k-points): from 8 s (bands at 6 k-points) to 13 s (bands at 70 k-points) on 4 vCPUs (AMD EPYC), summing to 29 s.", "r²SCAN+SOC single point with band energies, 6 runs (8 atoms, 5×5×5 k-mesh): from 8 s (bands at 22 k-points) to 29 s (bands at 94 k-points) on 16 vCPUs, summing to 83 s.", "r²SCAN+SOC single point with band energies (8 atoms, 5×5×5 k-mesh, bands at 5 k-points): 13 s on 4 vCPUs (Intel Xeon 6975P-C).", "Gaussian-process model of a hybrid's correction to the bands, 3 runs: 1 s each on 4 vCPUs (Intel Xeon), summing to 3 s.", "HSE06+SOC single point with band energies, 2 runs (8 atoms, 32 k-points, light settings): 90 s (bands at 17 k-points) and 99 s (bands at 21 k-points) on 16 vCPUs (AMD EPYC).", "BoltzTraP2, band interpolation and Boltzmann transport (8 atoms, 16 bands, 220 irreducible k-points): 9 s on 4 vCPUs (Intel Xeon).", "BoltzTraP2, band interpolation and search for valleys (8 atoms, 16 bands, 220 irreducible k-points): 8 s on 4 vCPUs (Intel Xeon).", "Together these used 78 vCPU-minutes."]}}